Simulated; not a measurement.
{"formula": "Rb2CuP", "space_group": "Cmcm", "property": "spin–orbit splittings at the band edges", "method": {"name": "r²SCAN with spin–orbit coupling", "program": "dft", "known_error": "In our tests on 11 semiconductors with no atom heavier than tellurium, r²SCAN's split-off energies were typically 5% under the measured ones (in Carrier and Wei, arXiv:cond-mat/0403409), while its gaps are usually too narrow, and its spin splittings have had only one test against measurement (Sakano et al., arXiv:1205.3005)."}, "notes": ["The bands, and so the gap, were made self-consistent with spin–orbit coupling, with no atom moved.", "The crystal has an inversion, which with time reversal keeps every level twofold, so no band's spins are split.", "The remaining notes are on the crystal's structure and ground state.", "The gap in r²SCAN+rVV10 is typically 20 to 30% too narrow, by our tests."], "structure": {"cell": {"a": 10.296, "b": 7.468, "c": 5.913}, "sites": [["Rb", "8g", 0.1677, 0.354, 0.25], ["Cu", "4a", 0, 0, 0], ["P", "4c", 0, 0.7774, 0.25]], "relaxed_in": "r²SCAN+rVV10", "starting_structure": "a calculated one, made by putting other elements into a structure from the Materials Project or the Crystallography Open Database and relaxing it with the learned potential PET-OMat"}, "values": {"r²SCAN_gap_without_the_coupling_eV": 1.31, "r²SCAN_gap_with_the_coupling_eV": 1.31, "valence_top_at": "Γ", "conduction_bottom_at": "Γ", "valence_spin_splitting_meV": 0, "valence_spin_splitting_coefficient_α_eV_Å": 0, "conduction_spin_splitting_meV": 0, "conduction_spin_splitting_coefficient_α_eV_Å": 0}, "ground_state": {"method": "r²SCAN+rVV10", "program": "dft", "energy_above_hull_meV_per_atom": 0, "magnetic_order": "none"}, "notes_on_the_results": {"notes": ["Without the coupling, neither edge is a threefold level that lies clear of the other bands, so no split-off energy is given."]}, "run_times": {"this_property": ["r²SCAN single point, 2 runs (8 atoms): 6 s (36 k-points) and 12 s (160 k-points) on 4 vCPUs (Intel Xeon).", "r²SCAN single point with band energies, 2 runs (8 atoms, 36 k-points): 7 s (bands at 4 k-points) and 17 s (bands at 70 k-points) on 4 vCPUs (Intel Xeon).", "r²SCAN+SOC single point with band energies (8 atoms, 36 k-points, with a search for the band edges over many further k-points): 8 s on 16 vCPUs (AMD EPYC).", "Together these used 4.9 vCPU-minutes."]}}